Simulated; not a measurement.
{"formula": "Na6HgBr6Cl2", "space_group": "Fm-3m", "property": "spin–orbit splittings at the band edges", "method": {"name": "r²SCAN with spin–orbit coupling", "program": "dft", "known_error": "In our tests on 11 semiconductors with no atom heavier than tellurium, r²SCAN's split-off energies were typically 5% under the measured ones (in Carrier and Wei, arXiv:cond-mat/0403409), while its gaps are usually too narrow, and its spin splittings have had only one test against measurement (Sakano et al., arXiv:1205.3005)."}, "notes": ["The bands, and so the gap, were made self-consistent with spin–orbit coupling, with no atom moved.", "The crystal has an inversion, which with time reversal keeps every level twofold, so no band's spins are split.", "The remaining notes are on the crystal's structure and ground state.", "The gap of a halide in r²SCAN+rVV10 is typically 25 to 35% too narrow, by our tests."], "structure": {"cell": {"a": 11.578}, "sites": [["Na", "24d", 0, 0.25, 0.25], ["Hg", "4a", 0, 0, 0], ["Br", "24e", 0.2447, 0, 0], ["Cl", "8c", 0.25, 0.25, 0.25]], "relaxed_in": "r²SCAN+rVV10", "starting_structure": "a calculated one, made by putting other elements into a structure from the Materials Project or the Crystallography Open Database and relaxing it with the learned potential PET-OMat"}, "values": {"r²SCAN_gap_without_the_coupling_eV": 2.41, "r²SCAN_gap_with_the_coupling_eV": 2.37, "valence_top_at": "Γ", "conduction_bottom_at": "Γ", "valence_spin_splitting_meV": 0, "valence_spin_splitting_coefficient_α_eV_Å": 0, "conduction_spin_splitting_meV": 0, "conduction_spin_splitting_coefficient_α_eV_Å": 0}, "ground_state": {"method": "r²SCAN+rVV10", "program": "dft", "energy_above_hull_meV_per_atom": 15, "magnetic_order": "none"}, "notes_on_the_results": {"notes": ["Without the coupling, neither edge is a threefold level that lies clear of the other bands, so no split-off energy is given."]}, "run_times": {"this_property": ["r²SCAN single point, 2 runs (15 atoms): 9 s (3×3×3 k-mesh) and 16 s (5×5×5 k-mesh) on 4 vCPUs (Intel Xeon).", "r²SCAN single point with band energies, 2 runs (15 atoms, 3×3×3 k-mesh): 5 s (bands at 2 k-points) and 14 s (bands at 22 k-points) on 4 vCPUs (Intel Xeon).", "r²SCAN+SOC single point with band energies (15 atoms, 3×3×3 k-mesh, with a search for the band edges over many further k-points): 7 s on 16 vCPUs (Intel Xeon).", "Together these used 4.8 vCPU-minutes."]}}